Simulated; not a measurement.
{"formula": "MnVO3", "space_group": "P-1", "property": "magnetic ground state among collinear orders", "method": {"name": "r²SCAN+U (U = 1.7 eV on Mn and 1 eV on V)", "program": "dft", "known_error": "On oxides and halides with a U in our tests, it told rightly whether a magnet has a net moment or is an antiferromagnet in 158 of 184, missed measured ordered moments by 0.3 μB on average, and gave an order to 10 of 11 that really have none. Its competing phases and elements may have used one too. Put on one zero, their energies agreed within 0.13 meV per atom in nine of ten, but about one magnetic run in fifty ended in another state."}, "notes": ["The moments are spins alone, and a site's is that within a sphere whose radius is about 0.4 of its atom's shortest bond.", "A label such as O1 counts that element's sites, in the structure's order.", "In our tests on oxides, the gap in r²SCAN with a U missed measured ones by 0.5 eV on average, and was about as often too wide as too narrow.", "With a U, an order of the d orbitals can distort a crystal far more than it really does."], "caution": "Some of these results are doubtful; see the notes after them.", "structure": {"cell": {"a": 5.012, "b": 5.099, "c": 5.515, "alpha": 62.56, "beta": 64.61, "gamma": 61.57}, "sites": [["Mn", "2i", 0.1449, 0.1371, 0.08], ["V", "2i", 0.354, 0.3365, 0.4521], ["O", "2i", 0.0751, 0.4464, 0.2714], ["O", "2i", 0.2805, 0.9343, 0.7293], ["O", "2i", 0.4713, 0.7141, 0.2645]], "relaxed_in": "r²SCAN+U (U = 1.7 eV on Mn and 1 eV on V)", "starting_structure": "a calculated one from the Open Quantum Materials Database"}, "values": {"magnetic_order": "antiferromagnetic", "kind_of_order_is_decided_in_this_method": true, "net_moment_μB_per_formula_unit": 0.0, "site_moments_μB": {"Mn": [4.07, -4.07], "V": [0.8, -0.8], "O1": [0.05, -0.05], "O3": [0.03, -0.03]}, "list_of_orders_from_another_structure_or_filling": [{"order": "spins opposed in all of the Mn–V pairs at 2.94 Å, none of the V–V pairs at 2.97 Å and all of the Mn–V pairs at 3.85 Å", "energy_meV_per_magnetic_atom": -6.6}, {"order": "parallel spins (1.0 μB on V)", "energy_meV_per_magnetic_atom": 0}, {"order": "spins opposed in none of the Mn–V pairs at 2.94 Å, all of the V–V pairs at 2.97 Å and all of the Mn–V pairs at 3.85 Å", "energy_meV_per_magnetic_atom": 0.3}, {"order": "the ground state's order (spins opposed in all of the Mn–V pairs at 2.94 Å, 2/3 of the V–V pairs at 2.97 Å and 1/3 of the Mn–V pairs at 3.85 Å)", "energy_meV_per_magnetic_atom": 7.8}, {"order": "Mn opposed to V (spins opposed in all of the Mn–V pairs at 2.94 Å, none of the V–V pairs at 2.97 Å and all of the Mn–V pairs at 3.85 Å) (0.6 μB on V)", "energy_meV_per_magnetic_atom": 37}]}, "ground_state": {"method": "r²SCAN+U", "program": "dft", "energy_above_hull_meV_per_atom": 13}, "notes_on_the_results": {"notes": ["By their coarse meshes of k-points, the list's energies can be several meV off.", "The runs in the list of orders had another structure, spin state or filling of the orbitals than the ground state, so their energies don't measure the coupling of its spins.", "The crystal's relaxation began in space group R-3 with 10 atoms in the primitive cell, and didn't keep that symmetry.", "Spins are opposed in all of the V–V pairs at 2.90 Å and in all of the Mn–V pairs at 2.96 Å. The spins form (1 1 −1) layers 1.1 to 1.3 Å apart, two up and two down.", "This is the lowest state found from 14 collinear starts. The list's distances and energies, per Mn or V atom, are from rougher runs with fewer k-points, on the structure to which parallel spins first relaxed. With the two compared states relaxed and with the full k-points, this state lies 4.1 meV per Mn or V atom below parallel spins. The order that is lowest in the list ends 49 meV per Mn or V atom above this one. It seems to lack the change of structure that this one has. So that difference may be no coupling of the spins, and the pattern of the opposed spins is in doubt. The list leaves out further states, from +4.0 up.", "This order ends lower than in the list, after a relaxation that strains the crystal by up to 2.9% and shifts atoms by up to 0.08 Å.", "Parallel spins gain 54 meV per Mn or V atom by a distortion that changes the crystal's symmetry, to which an opposed order led, and the comparison allows for that.", "The electrons with a U may settle in several states, and this is the lowest that a search found in this cell. The orbitals with a U have less symmetry than the starting structure, and the atoms were free to follow."]}}